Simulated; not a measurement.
{"material": "amorphous Co₇₀P₁₈B₁₂", "nominal_atomic_percent": {"B": 12.0, "Co": 70.0, "P": 18.0}, "how_its_cells_were_made": "The learned potential PET-OMat-S 1.0 cooled 4 melts of about 100 atoms (starting temperature 2400 K) at 65 to 67 K/ps, with its pressure corrected to DFT's, to 45% of their starting temperature, and then to 300 K in a few ps. VASP, in r²SCAN at one k-point, with collinear spin from a ferromagnetic start, then relaxed each glass's atoms and volume at 0 K. So fast a quench leaves more disorder than a real glass has, and the composition may really crystallise or unmix.", "cell": "Number 2 of 4. One cell's values scatter about the glass's.", "atoms_in_the_cell": {"B": 12, "Co": 70, "P": 18}, "structure": {"method": "A learned potential's quench, relaxed in r²SCAN by VASP.", "cubic_cell_side_angstrom": 10.094, "positions_angstrom": {"B": [[9.98, 7.75, 5.45], [9.21, 2.79, 4.89], [9.5, 2.89, 6.76], [0.32, 0.07, 2.35], [0.37, 3.23, 1.77], [6.57, 9.41, 3.36], [0.78, 0.91, 9.58], [8.79, 1.28, 7.32], [4.51, 9.75, 0.96], [10.09, 6.03, 5.96], [0.91, 3.64, 7.72], [9.57, 0.01, 3.88]], "Co": [[3.67, 1.27, 2.24], [4.04, 5.63, 0.49], [0.35, 3.46, 9.83], [4.16, 4.7, 5.53], [6.81, 7.42, 3.18], [9.17, 7.5, 8.98], [3.26, 7.2, 8.77], [1.42, 6.52, 4.53], [8.8, 7.12, 1.5], [5.93, 5.16, 3.71], [6.64, 5.7, 1.05], [1.38, 9.01, 5.79], [3.16, 7.15, 6.18], [7.12, 5.69, 8.58], [5.21, 0.95, 4.19], [6.69, 1.16, 8.56], [0.02, 4.37, 3.51], [4.83, 9.23, 8.97], [3.76, 4.68, 2.88], [3.38, 0.83, 7.8], [8.59, 2.78, 8.6], [5.43, 6.93, 7.16], [1.76, 5.1, 6.51], [1.93, 2.87, 3.09], [2.9, 3.11, 7.2], [4.56, 3.84, 8.88], [8.99, 0.12, 8.86], [8.61, 3.85, 1.46], [7.46, 0.01, 6.51], [2.32, 9.42, 2.08], [4.7, 1.41, 9.98], [0.28, 9.25, 0.61], [1.16, 9.25, 8.45], [2.57, 2.48, 9.51], [9.07, 6.52, 4.16], [3.67, 9.79, 5.45], [8.32, 8.76, 4.71], [1.58, 0.63, 3.94], [2.14, 4.84, 8.95], [9.71, 0.95, 5.57], [1.01, 2.99, 5.51], [0.83, 6.34, 0.19], [6.12, 8.38, 0.94], [1.3, 1.47, 1.33], [9.76, 5.18, 8.01], [2.62, 6.92, 2.21], [7.55, 0.91, 4.17], [8.36, 9.61, 2.3], [7.58, 2.48, 6.18], [9.6, 1.91, 3.1], [6.53, 2.98, 0.21], [0.73, 1.67, 7.77], [9.38, 8.96, 6.98], [8.83, 4.56, 5.76], [0.91, 7.17, 7.39], [2.05, 4.36, 1.24], [8.3, 6.85, 6.65], [5.88, 8.82, 5.21], [5.14, 2.4, 6.75], [2.74, 0.08, 10.02], [4.6, 8.93, 2.92], [9.09, 1.54, 0.6], [6.52, 4.79, 6.33], [5.51, 2.87, 2.61], [4.33, 6.88, 4.24], [6.06, 0.57, 1.89], [7.06, 8.52, 8.36], [7.7, 3.41, 3.8], [0.43, 8.42, 3.4], [3.45, 2.36, 4.77]], "P": [[4.29, 3.49, 0.92], [6.6, 6.73, 5.24], [5.72, 3.2, 4.78], [5.34, 0.17, 7.0], [2.25, 4.52, 4.46], [2.64, 8.39, 4.02], [2.19, 8.02, 0.37], [4.92, 6.71, 2.13], [2.03, 1.15, 6.06], [5.47, 7.02, 9.43], [3.75, 5.39, 7.54], [8.77, 5.39, 10.0], [3.03, 8.84, 7.47], [8.11, 8.91, 0.26], [6.58, 3.45, 8.11], [0.53, 6.29, 2.46], [7.89, 5.35, 2.84], [7.52, 2.07, 2.07]]}}, "density": {"method": "The volume that VASP's r²SCAN gave after the learned potential's quench.", "known_error": "Against 31 measured amorphous metals it was 3% high on average, and its root-mean-square error in a change was 9%.", "g_per_cm3": 7.77}}